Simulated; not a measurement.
{"formula": "Ir", "space_group": "P6_3/mmc", "property": "Mössbauer parameters", "of": {"nucleus": "193Ir"}, "method": {"name": "r²SCAN", "program": "dft", "known_error": "These runs use's own PAW data, which differ from the ground state's."}, "notes": ["Spin–orbit coupling is left out, which can move the gradients at and beside Ir. In our tests it moved some heavy elements' by next to nothing, and Bi's in Bi₂Se₃ by over half."], "caution": "The crystal's structure or ground state is in some doubt; see the notes after the results.", "structure": {"cell": {"a": 2.721, "c": 8.878}, "sites": [["Ir", "2a", 0, 0, 0], ["Ir", "2c", "1/3", "2/3", 0.25]], "relaxed_in": "r²SCAN", "starting_structure": "a calculated one from the Open Quantum Materials Database"}, "values": {"sites": {"Ir1": {"isomer_shift_mm_per_s": -0.02, "quadrupole_splitting_mm_per_s": 0.48, "Vzz_1e21_V_per_m2": 3.1, "asymmetry": 0, "Vzz_axis": "along c"}, "Ir2": {"isomer_shift_mm_per_s": -0.01, "quadrupole_splitting_mm_per_s": -0.32, "Vzz_1e21_V_per_m2": -2.09, "asymmetry": 0, "Vzz_axis": "along c"}}, "mean_isomer_shift_mm_per_s": -0.02}, "ground_state": {"method": "r²SCAN", "program": "dft", "energy_above_hull_meV_per_atom": 40, "magnetic_order": "none"}, "notes_on_the_results": {"notes": ["The parameters are for atoms at rest. Velocities are for the γ ray of 73 keV. The splitting has the sign of eQVzz, for the ground level's tabulated quadrupole moment Q of +751 mb (Stone, IAEA, INDC(NDS)-0833, 2021). A site's number counts its element's sites in the structure's order.", "By Löwdin's projections in the DFT code, Ir1's d orbitals hold 7.86 electrons, and dxy + dx²−y² − (dxz + dyz)/2 − dz² is +0.02, with z along the axis of Vzz; Ir2's d orbitals hold 7.86 electrons, and dxy + dx²−y² − (dxz + dyz)/2 − dz² is 0.00, with z along the axis of Vzz. These counts move charge from anions to cations, so they compare only between sites with like neighbours, and to about 0.03 electron. A positive imbalance makes Vzz more positive, but uneven p orbitals, which aren't counted, often outweigh it.", "The isomer shift is against Ir metal, from the density at the nucleus by a straight line that is fitted to the measured shifts of 7 sites. So few sites make the known error itself unsure, and five of them are complex ions, which we calculated in salts of our own choice.", "The remaining notes are on the crystal's structure and ground state.", "Another structure of this formula, a measured one (COD 9008470) in space group Fm-3m, lies 40 meV per atom below the crystal."]}, "run_times": {"this_property": ["r²SCAN single point with electric field gradients (4 atoms, 21,853 k-points): 96 s on 4 vCPUs (Intel Xeon).", "r²SCAN single point with electric field gradients on a coarser k-mesh as a check (4 atoms, 9,000 k-points): 39 s on 4 vCPUs (Intel Xeon).", "r²SCAN single point (4 atoms, 4,608 k-points): 19 s on 4 vCPUs (AMD EPYC).", "Together these used 10 vCPU-minutes."]}}